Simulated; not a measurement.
{"formula": "CuPdPt2O6", "space_group": "Cmmm", "property": "altermagnetism and spin splitting", "method": {"name": "r²SCAN+U (U = 3 eV on Cu)", "program": "dft", "known_error": "Its classing of a given order agreed with a second analysis for all 137 antiferromagnets in our tests, so it is as sure as the calculated order and structure."}, "notes": ["The values leave out spin–orbit coupling.", "The remaining notes are on the crystal's structure and ground state.", "In our tests on ten oxides and oxychlorides of divalent Cu, the gap in r²SCAN with a U missed measured ones by 0.4 eV on average, and was from 1.0 too narrow to 0.4 too wide.", "r²SCAN+U can choose the wrong magnetic order, or give one to a crystal that really has none.", "Where Cu is beyond divalent, the gap and the moments can be false: r²SCAN with a U gave both to LaCuO₃, whose films are paramagnetic metals (Wang et al., arXiv:2504.07369, 2025)."], "structure": {"cell": {"a": 7.115, "b": 9.944, "c": 3.138}, "sites": [["Cu", "2a", 0, 0, 0], ["Pd", "2b", 0.5, 0, 0], ["Pt", "4f", 0.25, 0.25, 0.5], ["O", "4j", 0, 0.1455, 0.5], ["O", "8p", 0.2075, 0.3709, 0]], "relaxed_in": "r²SCAN+U (U = 3 eV on Cu)", "starting_structure": "a calculated one from the Open Quantum Materials Database"}, "values": {"is_altermagnet": false, "largest_spin_moment_within_a_sphere_μB": 0.69}, "ground_state": {"method": "r²SCAN+U", "program": "dft", "energy_above_hull_meV_per_atom": 0, "magnetic_order": "antiferromagnetic"}, "notes_on_the_results": {"notes": ["In the calculated order, spins are opposed in all of the Cu–Cu pairs at 3.14 Å. The real crystal's pattern can be another.", "It isn't an altermagnet, since a translation takes one spin's atoms to the other's, which makes the two spins' bands the same at every k-point. None of the orders that were searched is one."]}}